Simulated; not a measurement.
{"formula": "VCoNi6", "space_group": "Amm2", "property": "magnetic ground state among collinear orders", "method": {"name": "r²SCAN", "program": "dft", "known_error": "On metals of V to Ni other than oxides and halides in our tests, it told rightly whether a magnet has a net moment or is an antiferromagnet in 82 of 96, made strong magnets' net moments 14% too large on average, and gave moments to 13 of 22 that have no magnetic order. Its competing phases and elements may have used any of our builds. Put on one zero, their energies agreed within 0.13 meV per atom in nine of ten, but about one magnetic run in fifty ended in another state."}, "notes": ["The moments are spins alone, and a site's is that within a sphere whose radius is about 0.4 of its atom's shortest bond.", "A label such as Ni1 counts that element's sites, in the structure's order.", "Moments that are too large can reverse the polarisation's sign, as they do in iron.", "r²SCAN puts the magnetic metals Cr, Fe and Co too low in energy beside many of their compounds, so one that has been made can seem unstable, most of all where that element is among its competing phases.", "In our tests r²SCAN made most magnetic metals' net moments too large, a few by over half. A weak moment can be several times too large, and even a large one may not be real."], "caution": "Some of these results are doubtful; see the notes after them.", "structure": {"cell": {"a": 3.461, "b": 7.111, "c": 6.987}, "sites": [["V", "2a", 0, 0, 0], ["Co", "2b", 0.5, 0, 0.2504], ["Ni", "2a", 0, 0, 0.4982], ["Ni", "2b", 0.5, 0, 0.75], ["Ni", "4d", 0, 0.25, 0.2492], ["Ni", "4e", 0.5, 0.2497, 0.4994]], "relaxed_in": "r²SCAN", "starting_structure": "a calculated one from the Alexandria database"}, "values": {"magnetic_order": "ferrimagnetic", "kind_of_order_is_decided_in_this_method": true, "net_moment_μB_per_formula_unit": 3.19, "magnetisation_T": 0.43, "site_moments_μB": {"V": -0.88, "Co": 1.71, "Ni1": 0.84, "Ni2": 0.26, "Ni3": 0.46, "Ni4": 0.43}, "spin_polarisation_at_fermi_level_percent": -72, "list_of_orders": [{"order": "the ground state's order (spins opposed in none of the Co–Ni1 pairs at 2.45 Å, all of the Co–V pairs at 2.46 Å, all of the Ni1–V pairs at 3.51 Å, all at 3.56 Å and none of the Co–Co pairs at 4.98 Å)", "energy_meV_per_magnetic_atom": 0}, {"order": "spins opposed in none of the Co–Ni1 pairs at 2.45 Å, all of the Co–V pairs at 2.46 Å, none of the Ni1–V pairs at 3.51 Å, half at 3.56 Å and half of the Co–Co pairs at 4.98 Å (0.5 μB on V)", "energy_meV_per_magnetic_atom": 51}, {"order": "spins opposed in none of the Co–Ni1 pairs at 2.45 Å, all of the Co–V pairs at 2.46 Å, all of the Ni1–V pairs at 3.51 Å, none at 3.56 Å and all of the Co–Co pairs at 4.98 Å (0.3 μB on V)", "energy_meV_per_magnetic_atom": 74}]}, "ground_state": {"method": "r²SCAN", "program": "dft", "energy_above_hull_meV_per_atom": 52}, "notes_on_the_results": {"notes": ["By their coarse meshes of k-points, the list's energies can be several meV off.", "The polarisation is averaged over about 0.1 eV, and is negative since it favours the minority spin.", "Spins are opposed in all of the Co–V pairs at 2.46 Å and in none of the Co–Co pairs at 3.46 Å.", "This is the lowest state found from 19 collinear starts. The list's distances and energies, per magnetic atom, are from rougher runs with fewer k-points, on the structure relaxed from parallel spins. Some spins of a parallel start turned over by themselves, so there is no relaxed parallel state to compare with. The list leaves out further states, from +99 up. The atoms that count as magnetic here are all of the V, all of the Co and 1/6 of the Ni."]}}